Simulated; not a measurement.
{"formula": "Au2Ga2SeS3", "space_group": "C2", "property": "electronic permittivity and Born charges", "method": {"name": "HSE06 perturbation theory, with the ions held, on the structure from r²SCAN", "program": "dft", "known_error": "In our tests of HSE06 on 19 crystals without moments, the electronic permittivity was typically 2% from the measured one, and at worst 35% too low."}, "notes": ["The indices and the reflectance, at normal incidence, hold well below the gap and above the vibrations, and the polarisability is by Clausius and Mossotti's relation. A single permittivity is a mean over directions, and the single index and the reflectance follow from the mean electronic permittivity. The principal indices are listed lowest first, and the birefringence is their spread.", "Tensors have x along a and y in the plane of a and b, and a Born tensor is that of the atom at its site's listed position, with a row for each direction of the field. An element's sites are numbered in the structure's order.", "The structure's stability wasn't tested in HSE06.", "The values leave out spin–orbit coupling.", "The remaining notes are on the crystal's structure and ground state.", "The gap in r²SCAN is typically 20 to 30% too narrow, by our tests."], "caution": "The crystal's structure or ground state is in some doubt; see the notes after the results.", "structure": {"cell": {"a": 11.55, "b": 5.893, "c": 5.973, "beta": 118.02}, "sites": [["Au", "4c", 0.1381, 0, 0.9111], ["Ga", "4c", 0.1252, 0.6485, 0.3645], ["Se", "2a", 0, 0.4197, 0], ["S", "2b", 0, 0.8687, 0.5], ["S", "4c", 0.2265, 0.3803, 0.6779]], "relaxed_in": "r²SCAN", "starting_structure": "a calculated one from the Open Quantum Materials Database"}, "values": {"electronic_permittivity": 6.92, "refractive_index": 2.63, "principal_refractive_indices": [2.419, 2.598, 2.856], "birefringence": 0.437, "reflectance_below_the_gap": 0.202, "electronic_polarisability_Å3_per_formula_unit": 28.4, "electronic_permittivity_tensor": [[5.87, 0, 0.19], [0, 6.75, 0], [0.19, 0, 8.14]], "born_charges_e": [{"site": "Au", "mean": 0.77, "tensor": [[0.53, -0.09, 0], [-0.18, 1.11, -0.05], [-0.01, 0.04, 0.68]]}, {"site": "Ga", "mean": 2.85, "tensor": [[2.67, -0.32, 0.13], [0.16, 2.9, -0.19], [-0.12, -0.11, 2.99]]}, {"site": "Se", "mean": -1.83, "tensor": [[-1.18, 0, -0.29], [0, -1.87, 0], [-0.26, 0, -2.44]]}, {"site": "S1", "mean": -1.66, "tensor": [[-2.08, 0, 0.45], [0, -1.58, 0], [0.65, 0, -1.31]]}, {"site": "S2", "mean": -1.88, "tensor": [[-1.57, 0.45, -0.21], [0.65, -2.28, 0.44], [-0.07, 0.66, -1.8]]}]}, "ground_state": {"method": "r²SCAN", "program": "dft", "energy_above_hull_meV_per_atom": 100, "magnetic_order": "none"}, "notes_on_the_results": {"notes": ["The remaining notes are on the crystal's structure and ground state.", "The crystal's relaxation moved far from the starting structure."]}, "run_times": {"this_property": ["HSE06 single point (8 atoms, 3×3×3 k-mesh): 15 s on 16 vCPUs (Intel Xeon).", "HSE06 DFPT permittivity and Born charges with their ground state (8 atoms, 3×3×3 k-mesh, 4×4×4 k-mesh for the field's response in a reduced basis, 8×8×8 k-mesh for the sum of the electric susceptibility, 2×2×2 k-mesh for the exact exchange in that response): 6.2 min on 32 vCPUs (AMD EPYC).", "Together these used 3.3 vCPU-hours."]}}